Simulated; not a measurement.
{"formula": "Ag2Ge3Te4", "space_group": "C2/m", "property": "large polarons", "method": {"name": "r²SCAN+rVV10, by Fröhlich's model and Feynman's solution of it, from the band masses, the Born charges and the vibrations at Γ, with the response to a field in r²SCAN", "program": "dft", "known_error": "In our tests on six simple semiconductors and halides, the electrons' coupling lay within 20% of the value that follows from measurements in five (listed by Devreese, arXiv:cond-mat/0004497) and was half of it in CuCl (whose measured phonon we took from memory), and holes, edges of d or f bands and compounds of Pb, Bi or Po weren't tested."}, "notes": ["The values leave out spin–orbit coupling.", "The remaining notes are on the crystal's structure and ground state.", "r²SCAN+rVV10 puts Cu's and Ag's filled d levels too high, so such a compound's gap is typically 0.6 to 1.1 eV too narrow, and can close."], "caution": "Some of these results are doubtful; see the notes after them.", "structure": {"cell": {"a": 13.888, "b": 4.369, "c": 9.815, "beta": 126.91}, "sites": [["Ag", "4i", 0.3046, 0, 0.6082], ["Ge", "2a", 0, 0, 0], ["Ge", "4i", 0.37, 0, 0.2276], ["Te", "4i", 0.0489, 0, 0.3427], ["Te", "4i", 0.3215, 0, 0.9119]], "relaxed_in": "r²SCAN+rVV10", "starting_structure": "a calculated one from the Alexandria database"}, "values": {"electron_frohlich_coupling": null, "electron_polaron_binding_meV": null, "electron_polaron_mass_m_e": null, "hole_frohlich_coupling": null, "hole_polaron_binding_meV": null, "hole_polaron_mass_m_e": null, "mean_longitudinal_polar_phonon_meV": null}, "ground_state": {"method": "r²SCAN+rVV10", "program": "dft", "energy_above_hull_meV_per_atom": 101, "magnetic_order": "none"}, "notes_on_the_results": {"notes": ["A vibration at Γ is imaginary, at 82i cm⁻¹, so the crystal would distort. That vibration's kinetic energy is 60% Ge and 38% Te. The model can't be solved with that vibration. ε∞, which doesn't depend on the vibrations, is 31.63."]}, "run_times": {"this_property": ["r²SCAN+rVV10 finite-difference Γ-point phonons with their ground state (9 atoms, 108 k-points): 2.0 min on 16 vCPUs (Intel Xeon).", "r²SCAN DFPT permittivity and Born charges with their ground state (9 atoms, 108 k-points, 450-point k-mesh for the density and further k-points of its own for the field's response): 2.1 min on 16 vCPUs (AMD EPYC).", "r²SCAN+rVV10 single point with band energies, 2 runs (9 atoms, 108 k-points): 10 s (bands at 197 k-points) and 11 s (bands at 105 k-points) on 16 vCPUs.", "r²SCAN+rVV10 single point with band energies, 5 runs (9 atoms, 108 k-points): from 14 s to 15 s (both of those: bands at 8 k-points) on 4 vCPUs (Intel Xeon), summing to 74 s.", "Together these used 76 vCPU-minutes."]}}